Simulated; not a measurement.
{"formula": "LaNi3Cu2", "space_group": "Cmmm", "property": "optical response and colour of a metal", "method": {"name": "r²SCAN", "program": "dft", "known_error": "In our tests on 21 metals, its reflectance near 633 nm missed the measured one by 4 percentage points in the median, but by 19 to 28 in copper, TiN and AuAl₂, and in an earlier test by 38 in VN."}, "notes": ["The spectrum is that of independent particles, without local fields or spin–orbit coupling. The free electrons' damping isn't calculated, but taken as 0.1 eV. The transitions between bands are smeared by 0.1 eV, and their lifetimes, which would smooth peaks and dips, are left out.", "A reflectance is a flat surface's at normal incidence, and the colour is that of its mirror reflection in daylight. They and ε are means over polarisations. The film is free-standing and has that mean ε, and the sunlight is AM1.5G. The sphere is far smaller than the wavelength, and a value for a range is a mean over photon energy.", "r²SCAN puts the filled d bands of Cu too high, so any transitions from them begin too low, in a true metal by some tenths of an eV. r²SCAN misplaces the f levels of La, so the transitions from or to them are unreliable.", "The lowest plasmon is taken as the first energy at which ε₁ rises through zero with an ε₂ under 2, or under 5 if that zero is sharp. The strongest peak of energy loss can lie far higher. Over 8 eV ε₁ often grazes zero, so the plasmon can be many eV wide, and another zero could have counted. Its energy hasn't been tested against measurement."], "values": {"unscreened_plasma_energy_of_free_electrons_eV": 3.86, "least_unscreened_plasma_energy_over_polarisations_eV": 3.48, "polarisation_of_plasmon_and_onset": "along c", "lowest_plasmon_eV": 22.96, "interband_onset_eV": null, "reflectance_percent": {"450 nm": 59, "550 nm": 61, "633 nm": 65, "650 nm": 64}, "permittivity_at_633_nm": {"ε1": -8.2, "ε2": 25}, "interband_ε2": {"0.5 eV": 51, "0.75 eV": 53, "1 eV": 45, "1.25 eV": 39, "1.5 eV": 35, "2 eV": 23, "3 eV": 9.9, "5 eV": 7.6}, "plasmonic_quality_−ε1/ε2_at_633_nm": 0.33, "colour_CIELAB": {"L*": 83, "a*": 1, "b*": 3, "C*": 3}, "sunlight_absorbed_by_an_opaque_piece_percent": 37, "daylight_through_a_10_nm_film_percent": 22, "width_of_hyperbolic_range_eV": 0.0, "absorption_of_a_small_sphere_in_water_um2_per_um3": {"400 to 700 nm": 18, "700 to 1350 nm": 3.8}, "mean_interband_ε2_from_800_to_2500_nm": 45}, "structure": {"cell": {"a": 5.009, "b": 8.601, "c": 4.019}, "sites": [["La", "2a", 0, 0, 0], ["Ni", "2c", 0.5, 0, 0.5], ["Ni", "4i", 0, 0.3422, 0], ["Cu", "4f", 0.25, 0.25, 0.5]], "relaxed_in": "r²SCAN", "starting_structure": "a guess, made by putting other elements into another crystal's structure, and relaxing or resizing it with learned potentials"}, "ground_state": {"method": "r²SCAN", "program": "dft", "energy_above_hull_meV_per_atom": 0, "magnetic_order": "none"}, "notes_on_the_results": {"notes": ["The free electrons' plasma energy is 3.86 eV (3.5 along a, 3.6 along b and 4.4 along c). The plasmon is given for light polarised along c, where the crystal conducts best. That polarisation's ε₁ first rises through zero at 7.64 eV, but with an ε₂ of 2.3 that is too damped to count as a plasmon. With such a loss a zero counts only if its width is under a fifth of its energy, and this one's width is 5.32 eV. The lowest zero that is sharp, or has little loss, is the plasmon at 22.96 eV.", "Up to 8 eV, the mean ε₂ of the transitions between bands has a local peak of 53 at 0.7 eV. For light polarised along c, the ε₂ of the transitions between bands is already over 1 at 0.3 eV, the lowest energy that is looked at, so no onset is given. A clear window, in which it stays under 1 just above the plasmon, is looked for only where the plasmon lies under 5 eV.", "At 633 nm, depending on the polarisation, it reflects 64% along a, 67% along b and 63% along c, a contrast of 4 points.", "The absorption of a small sphere of it in water has no strong, clear peak between 0.5 and 5 eV, but rises to 71 μm² per μm³ by 5 eV. The sphere's plasmon needs ε₁ near −3.5 and a small ε₂.", "From 0.43 eV to 1.89 eV, ε₁ is negative for one polarisation and positive for another, and that is the widest of several such stretches. But to count as hyperbolic it has to be larger in size than ε₂ in both, and no such range is 0.05 eV wide. Within that stretch it comes nearest at 0.52 eV, where ε is 15 + 50i along a, 1.4 + 70i along b and −21 + 66i along c."]}, "run_times": {"this_property": ["r²SCAN single point with independent-particle optics (6 atoms, 756 k-points, 107 bands, k·p interpolation between the k-points): 2.2 min on 4 vCPUs (AMD EPYC)."]}}